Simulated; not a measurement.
{"formula": "YbP5", "space_group": "P2_1", "property": "electric field gradients and quadrupole couplings", "method": {"name": "r²SCAN", "program": "dft", "known_error": "In our tests on 74 crystals, none a known magnet or with a U, 83 quadrupole couplings lay typically 10% from the measured ones, but small ones can be far off, and in four salts with nearly degenerate d orbitals Fe's Mössbauer splittings were mostly 1.6 to 3 times too large."}, "notes": ["The gradients are for atoms at rest. Vzz is the tensor's principal value of largest size. A site's number counts its element's sites in the structure's order.", "Spin–orbit coupling is left out, which can move the gradients at and beside Yb. In our tests it moved some heavy elements' by next to nothing, and Bi's in Bi₂Se₃ by over half.", "The gradients are those of the magnetic state, whose order, uneven filling of the orbitals or slight distortion can give a site a gradient or an asymmetry that the structure's symmetry forbids. Where it makes a site's atoms differ, the largest is given.", "The remaining notes are on the crystal's structure and ground state.", "r²SCAN binds trivalent Yb too weakly, by about 0.6 eV for each Yb atom beyond its usual error, and divalent YbCl₂ by 0.4, in our tests against measurement. It also puts Yb's filled 4f levels too high, which narrows the gap of a compound of divalent Yb or closes it.", "r²SCAN can give a metal moments that are too large, or that the real one lacks, and can choose the wrong order."], "caution": "Some of these results are doubtful; see the notes after them.", "values": {"sites": {"Yb1": {"Vzz_1e21_V_per_m2": null}, "Yb2": {"Vzz_1e21_V_per_m2": null}, "P1": {"Vzz_1e21_V_per_m2": -8.73, "asymmetry": 0.1, "Vzz_axis": "at 62° to its shortest bond (to P)"}, "P2": {"Vzz_1e21_V_per_m2": 7.87, "asymmetry": 0.76, "Vzz_axis": "at 41° to its shortest bond (to P)"}, "P3": {"Vzz_1e21_V_per_m2": -12.2, "asymmetry": 0.64, "Vzz_axis": "at 88° to its shortest bond (to P)"}, "P4": {"Vzz_1e21_V_per_m2": -7.84, "asymmetry": 0.23, "Vzz_axis": "at 65° to its shortest bond (to P)"}, "P5": {"Vzz_1e21_V_per_m2": -8.12, "asymmetry": 0.07, "Vzz_axis": "at 59° to its shortest bond (to P)"}, "P6": {"Vzz_1e21_V_per_m2": 6.85, "asymmetry": 0.9, "Vzz_axis": "at 43° to its shortest bond (to P)"}, "P7": {"Vzz_1e21_V_per_m2": -7.88, "asymmetry": 0.22, "Vzz_axis": "at 64° to its shortest bond (to P)"}, "P8": {"Vzz_1e21_V_per_m2": 7.12, "asymmetry": 0.71, "Vzz_axis": "at 41° to its shortest bond (to P)"}, "P9": {"Vzz_1e21_V_per_m2": 7.93, "asymmetry": 0.79, "Vzz_axis": "at 42° to its shortest bond (to P)"}, "P10": {"Vzz_1e21_V_per_m2": -11.9, "asymmetry": 0.61, "Vzz_axis": "at 89° to its shortest bond (to P)"}}}, "structure": {"cell": {"a": 5.397, "b": 16.865, "c": 5.402, "beta": 102.53}, "sites": [["Yb", "2a", 0.0955, 0, 0.0126], ["Yb", "2a", 0.3984, 0.2346, 0.9841], ["P", "2a", 0.1326, 0.8636, 0.3616], ["P", "2a", 0.1563, 0.1464, 0.3235], ["P", "2a", 0.1521, 0.7412, 0.2284], ["P", "2a", 0.2099, 0.676, 0.589], ["P", "2a", 0.275, 0.3741, 0.6386], ["P", "2a", 0.2833, 0.3753, 0.2378], ["P", "2a", 0.2895, 0.5623, 0.4106], ["P", "2a", 0.3154, 0.8743, 0.7615], ["P", "2a", 0.3432, 0.0902, 0.6776], ["P", "2a", 0.3589, 0.4969, 0.7712]], "relaxed_in": "r²SCAN", "starting_structure": "a calculated one from the Materials Project"}, "ground_state": {"method": "r²SCAN", "program": "dft", "energy_above_hull_meV_per_atom": 0, "magnetic_order": "ferrimagnetic", "kind_of_order_is_decided_in_this_method": false}, "notes_on_the_results": {"notes": ["In 10²¹ V/m², Vzz comes out as −9.47 (asymmetry 0.20) at Yb1 and −8.37 (asymmetry 0.55) at Yb2. That isn't given as a value, since the f shell may be partly filled, and this calculation can't be relied on for which of its orbitals are filled.", "By Löwdin's projections, P1's p orbital along the axis of Vzz holds 1.38 electrons, and the two across it 0.98 each on average; P10's p orbital along the axis of Vzz holds 1.54 electrons, and the two across it 1.02 each on average; P3's p orbital along the axis of Vzz holds 1.55 electrons, and the two across it 1.02 each on average. These counts move charge from anions to cations, so they compare only between sites with like neighbours, and to about 0.03 electron. In our tests such counts followed large changes of a gradient, but not always those of about 10%.", "Where the asymmetry is near 1, Vzz's sign and axis say little.", "The remaining notes are on the crystal's structure and ground state.", "The crystal's relaxation moved far from the starting structure.", "Spin–orbit coupling takes the ground state's density of states at the Fermi level from 0.41 to 0.58 per eV per atom. So large a change may come from a sharp peak, and is then unreliable."]}, "run_times": {"this_property": ["r²SCAN single point with electric field gradients, 2 runs (24 atoms, spin-polarised): 9.9 min (420 k-points) and 11 min (192 k-points) on 16 vCPUs (AMD EPYC).", "r²SCAN single point (24 atoms, 216 k-points, spin-polarised): 7.6 min on 16 vCPUs (AMD EPYC).", "Together these used 7.6 vCPU-hours."]}}